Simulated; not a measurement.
{"formula": "Ta5Rh4Ir", "space_group": "P4/mmm", "property": "orbital make-up of the electronic states", "method": {"name": "r²SCAN, with Löwdin's projections of the states", "program": "our DFT code", "known_error": "In our tests on 61 crystals, our DFT code and VASP agreed within 0.05 eV on a centre and 1 point on a share nine times in ten, but another choice of orbitals often changes a share by 10 to 60% of itself, and typically moves a centre by 0.1 eV, or by 0.3 for an early metal's d and 0.7 for a metal's p."}, "notes": ["Our DFT code projects the states on free atoms' orbitals, made orthogonal by Löwdin's method, and our own script averages over energy, so counts and shares are approximate.", "A shell's centre is the mean energy of the middle 80% of its filled states, over all its element's atoms, and its marks are the means around their 10% and 90% points. Its count includes its share of the bonds, so a formally empty shell has one too.", "Energies are from the Fermi level, and states are counted down to −12 eV, or −17 for Ta 5d. A shell may have gaps between its marks, so its centre is a mean and needn't be a level. Weight in a distant band can pull a mark far out, and the centre too.", "Densities of states are of both spins, and are converged to about 5%, except beside narrow peaks and in dips. Those at the Fermi level are averaged over about 0.1 eV, so beside a steep edge they take in its tail.", "The rest of the states lies in shells that aren't named, such as most elements' outer s, or in no orbital, as between the atoms. Most metals' empty p shells aren't projected on, so their neighbours' counts and shares take in part of that weight.", "These states are calculated without spin–orbit coupling, which would split Ir 5d and Ta 5d."], "values": {"filled_shells": {"Ta 5d": {"electrons_per_atom": 3.9, "centre_eV": -2.72, "lower_mark_eV": -5.3, "upper_mark_eV": -0.4}, "Rh 4d": {"electrons_per_atom": 8.2, "centre_eV": -3.16, "lower_mark_eV": -5.0, "upper_mark_eV": -1.2}, "Ir 5d": {"electrons_per_atom": 7.9, "centre_eV": -3.51, "lower_mark_eV": -5.6, "upper_mark_eV": -1.3}}, "states_at_the_fermi_level_per_eV_per_atom": 0.7, "mean_states_per_eV_per_atom_in_ranges_from_the_fermi_level": {"−1.5 to 0 eV": 0.89, "−0.3 to 0 eV": 0.76, "0 to 0.3 eV": 0.71, "0 to 1.5 eV": 0.61}, "shares_at_the_fermi_level_percent": {"Ta 5d": 62, "Rh 4d": 21, "Ir 5d": 5, "the rest": 12}, "states_at_the_fermi_level_per_eV_per_atom_of_its_element": {"Ta 5d": 0.86, "Rh 4d": 0.37, "Ir 5d": 0.33}}, "structure": {"cell": {"a": 2.863, "c": 19.103}, "sites": [["Ta", "1a", 0, 0, 0], ["Ta", "2g", 0, 0, 0.1995], ["Ta", "2g", 0, 0, 0.3996], ["Rh", "2h", 0.5, 0.5, 0.1001], ["Rh", "2h", 0.5, 0.5, 0.299], ["Ir", "1d", 0.5, 0.5, 0.5]], "relaxed_in": "r²SCAN", "starting_structure": "a calculated one from the Alexandria database"}, "ground_state": {"method": "r²SCAN", "program": "our DFT code", "energy_above_hull_meV_per_atom": 64, "magnetic_order": "none"}, "notes_on_the_results": {"notes": ["Within 1.5 eV of the Fermi level the density of states, per eV and atom and averaged over about 0.1 eV, is highest (1.01) at −0.65 eV. Within 1.5 eV of the Fermi level it is lowest (0.54) at +1.30 eV."]}, "run_times": {"this_property": ["Our DFT code, r²SCAN single point with density of states (10 atoms, 432 k-points, 2,116-point k-mesh for the density of states): 17 s on 16 vCPUs (AMD EPYC)."]}}